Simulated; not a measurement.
{"formula": "CsAgHfSe3", "space_group": "P2_1/m", "property": "spin–orbit splittings at the band edges", "method": {"name": "r²SCAN with spin–orbit coupling", "program": "dft", "known_error": "In our tests on 11 semiconductors with no atom heavier than tellurium, r²SCAN's split-off energies were typically 5% under the measured ones (in Carrier and Wei, arXiv:cond-mat/0403409), while its gaps are usually too narrow, and its spin splittings have had only one test against measurement (Sakano et al., arXiv:1205.3005)."}, "notes": ["The bands, and so the gap, were made self-consistent with spin–orbit coupling, with no atom moved.", "The crystal has an inversion, which with time reversal keeps every level twofold, so no band's spins are split.", "Coordinates of k are in the reciprocal axes of the conventional cell.", "The remaining notes are on the crystal's structure and ground state.", "r²SCAN+rVV10 puts Cu's and Ag's filled d levels too high, so such a compound's gap is typically 0.6 to 1.1 eV too narrow, and can close."], "structure": {"cell": {"a": 8.996, "b": 3.972, "c": 10.256, "beta": 113.09}, "sites": [["Cs", "2e", 0.2446, 0.25, 0.2743], ["Ag", "2e", 0.0696, 0.25, 0.6046], ["Hf", "2e", 0.6866, 0.25, 0.1564], ["Se", "2e", 0.1245, 0.25, 0.8739], ["Se", "2e", 0.5297, 0.25, 0.8683], ["Se", "2e", 0.7449, 0.25, 0.4271]], "relaxed_in": "r²SCAN+rVV10", "starting_structure": "a calculated one, made by putting other elements into a structure from the Materials Project or the Crystallography Open Database and relaxing it with the learned potential PET-OMat"}, "values": {"r²SCAN_gap_without_the_coupling_eV": 0.94, "r²SCAN_gap_with_the_coupling_eV": 0.91, "valence_top_at": "Γ", "conduction_bottom_at": "zone-boundary point k = (0, 0, 0.5)", "valence_spin_splitting_meV": 0, "valence_spin_splitting_coefficient_α_eV_Å": 0, "conduction_spin_splitting_meV": 0, "conduction_spin_splitting_coefficient_α_eV_Å": 0}, "ground_state": {"method": "r²SCAN+rVV10", "program": "dft", "energy_above_hull_meV_per_atom": 0, "magnetic_order": "none"}, "notes_on_the_results": {"notes": ["Without the coupling, neither edge is a threefold level that lies clear of the other bands, so no split-off energy is given."]}, "run_times": {"this_property": ["r²SCAN single point, 2 runs (12 atoms): 18 s (32 k-points) and 37 s (120 k-points) on 4 vCPUs (Intel Xeon).", "r²SCAN single point with band energies (12 atoms, 72 k-points, bands at 141 k-points): 19 s on 16 vCPUs (Intel Xeon).", "r²SCAN single point with band energies (12 atoms, 72 k-points, bands at 21 k-points): 57 s on 4 vCPUs (Intel Xeon).", "r²SCAN+SOC single point with band energies (12 atoms, 48 k-points, with a search for the band edges over many further k-points): 38 s on 16 vCPUs (Intel Xeon).", "Together these used 23 vCPU-minutes."]}}